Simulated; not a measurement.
{"formula": "InCl", "space_group": "Cmcm", "property": "Seebeck coefficient against doping and temperature", "of": {"carriers": "electrons"}, "method": {"name": "Boltzmann equation at a constant relaxation time, on HSE06's bands with spin–orbit coupling, as our own script fitted them to its levels and r²SCAN's", "program": "The DFT code and BoltzTraP2 26.3.1", "known_error": "In our only tests with gaps over 1 eV in r²SCAN, on three oxides and TiCoSb, whose gaps reach 2.2 eV, it fell short of all 14 measured coefficients, typically by a third."}, "notes": ["BoltzTraP2 interpolated the bands from 395 k-points that symmetry leaves distinct, and misses further points near the edges by about 1 meV.", "Each mass is that of one parabolic band with as many electrons and the same conductivity or Seebeck coefficient.", "The values without an axis are for grains of all orientations side by side.", "While one sign of carrier conducts, the coefficient depends on how the relaxation time changes with energy, and not on its length. The second set of values has scattering in proportion to the density of states, which in doped crystals missed measurements by more, nearly always falling short, and sometimes had the wrong sign.", "The highest power factor is sought among the dopings of 10¹⁷ to 10²¹ per cm³ that give the coefficient the carriers' own sign, and leave the Fermi level within 0.5 eV of the gap.", "Doping only moves the Fermi level in the static crystal's bands, which is crude at 10²¹ per cm³. Phonon drag and polarons are left out, and whether the crystal can be so doped or so heated isn't calculated.", "The remaining notes are on the crystal's structure and ground state.", "The gap of a halide in r²SCAN+rVV10 is typically 25 to 35% too narrow, by our tests."], "caution": "Some of these results are doubtful; see the notes after them.", "structure": {"cell": {"a": 4.187, "b": 12.122, "c": 4.434}, "sites": [["In", "4c", 0, 0.1075, 0.25], ["Cl", "4c", 0, 0.3395, 0.25]], "relaxed_in": "r²SCAN+rVV10", "starting_structure": "a calculated one from the Materials Project"}, "values": {"net_doping_per_cm3": [1e+18, 1e+19, 1e+20, 1e+21], "seebeck_coefficient_microvolt_per_K": {"300 K": [-466, -272, -107, -29], "600 K": [-560, -363, -178, -56], "900 K": [-617, -419, -229, -83]}, "seebeck_coefficient_with_scattering_by_density_of_states_microvolt_per_K": {"300 K": [-409, -220, -71, -14], "600 K": [-504, -308, -129, -25], "900 K": [-557, -360, -172, -38]}, "seebeck_coefficient_by_axis_microvolt_per_K": {"a": {"300 K": [-470, -276, -108, -31], "600 K": [-564, -367, -182, -60], "900 K": [-621, -424, -233, -86]}, "b": {"300 K": [-467, -273, -106, -23], "600 K": [-558, -361, -175, -50], "900 K": [-612, -414, -223, -81]}, "c": {"300 K": [-463, -270, -106, -30], "600 K": [-559, -362, -178, -57], "900 K": [-616, -419, -229, -82]}}, "conductivity_over_relaxation_time_1e18_per_ohm_m_s": {"300 K": [0.088, 0.87, 8.3, 65], "600 K": [0.082, 0.82, 7.9, 64], "900 K": [0.077, 0.77, 7.5, 63]}, "conductivity_over_relaxation_time_by_axis_1e18_per_ohm_m_s": {"a": {"300 K": [0.081, 0.8, 7.8, 66], "600 K": [0.078, 0.77, 7.6, 66], "900 K": [0.074, 0.74, 7.3, 64]}, "b": {"300 K": [0.073, 0.73, 7.0, 48], "600 K": [0.068, 0.68, 6.6, 48], "900 K": [0.063, 0.63, 6.1, 47]}, "c": {"300 K": [0.11, 1.1, 10, 80], "600 K": [0.1, 1.0, 9.7, 79], "900 K": [0.094, 0.94, 9.2, 77]}}, "undoped_seebeck_coefficient_microvolt_per_K": {"900 K": -67}, "undoped_seebeck_coefficient_with_scattering_by_density_of_states_microvolt_per_K": {"900 K": 65}, "undoped_seebeck_coefficient_by_axis_microvolt_per_K": {"a": {"900 K": -14}, "b": {"900 K": -807}, "c": {"900 K": 132}}, "undoped_conductivity_over_relaxation_time_1e18_per_ohm_m_s": {"900 K": 0.0015}, "undoped_conductivity_over_relaxation_time_by_axis_1e18_per_ohm_m_s": {"a": {"900 K": 0.0015}, "b": {"900 K": 0.00071}, "c": {"900 K": 0.0022}}, "undoped_carriers_of_each_sign_per_cm3": {"900 K": 1e+16}, "fermi_level_above_the_conduction_band_bottom_eV": {"300 K": [-0.07, -0.01, 0.09, 0.38], "600 K": [-0.2, -0.08, 0.06, 0.37], "900 K": [-0.36, -0.18, 0.02, 0.35]}, "conductivity_mass_in_electron_masses": {"300 K": [0.32, 0.32, 0.34, 0.43], "600 K": [0.34, 0.34, 0.36, 0.44], "900 K": [0.36, 0.37, 0.37, 0.45]}, "seebeck_mass_in_electron_masses": {"300 K": [0.81, 0.81, 0.84, 0.96], "600 K": [0.84, 0.84, 0.86, 0.95], "900 K": [0.87, 0.87, 0.88, 0.97]}, "highest_power_factor_over_relaxation_time_1e10_W_per_m_K2_s": {"300 K": 9.6, "600 K": 27, "900 K": 48}, "doping_at_that_power_factor_per_cm3": {"300 K": 7e+19, "600 K": 2e+20, "900 K": 4e+20}, "seebeck_coefficient_at_that_power_factor_microvolt_per_K": {"300 K": -132, "600 K": -132, "900 K": -136}, "gap_of_these_bands_eV": 1.42}, "ground_state": {"method": "r²SCAN+rVV10", "program": "dft", "energy_above_hull_meV_per_atom": 7, "magnetic_order": "none"}, "notes_on_the_results": {"notes": ["The bands are r²SCAN's, corrected by a fit to HSE06's own levels at 66 k-points. Near the edges the fit misses a point that is left out of it by about 1 meV, on average.", "The bands have a gap of 1.42 eV, against a gap of 1.17 eV in r²SCAN with spin–orbit coupling.", "Within 0.3 eV of their bottom, the conduction bands have minima at a point near k = (0, 1, 0.33) (2 valleys) and at a point near k = (0.42, 0, 0) (2 valleys, 0.01 eV higher). Here k is in the reciprocal axes of the conventional cell. Valleys with a barrier of under 15 meV between them count as one.", "The undoped values hang on the gap, and the coefficient above all on the assumption that electrons and holes have the same relaxation time. At 900 K the two sets disagree even in its sign, so the bands alone don't settle it. At 900 K they hold only for a perfect crystal, since a real one's defects can outnumber so few carriers. At 300 and 600 K the gap is too wide for the sums to give them.", "The remaining notes are on the crystal's structure and ground state.", "The crystal's relaxation began in space group Cmc2_1 with 4 atoms in the primitive cell, and ended within 0.03 Å of the higher symmetry of space group Cmcm."]}, "run_times": {"this_property": ["r²SCAN single point, 2 runs (4 atoms): 5 s (100 k-points) and 8 s (324 k-points) on 4 vCPUs (AMD EPYC).", "r²SCAN single point with band energies, 3 runs (4 atoms, 100 k-points): from 5 s (bands at 31 k-points) to 7 s (bands at 106 k-points) on 4 vCPUs (AMD EPYC), summing to 17 s.", "r²SCAN+SOC single point with band energies, 3 runs (4 atoms, 100 k-points): from 8 s (bands at 145 k-points) to 17 s (bands at 173 k-points) on 16 vCPUs, summing to 35 s.", "r²SCAN+SOC single point with band energies, 4 runs (4 atoms, 100 k-points): from 12 s (bands at 18 k-points) to 25 s (bands at 42 k-points) on 4 vCPUs (Intel Xeon), summing to 71 s.", "Gaussian-process model of a hybrid's correction to the bands, 3 runs: 1 s each on 4 vCPUs (AMD EPYC), summing to 3 s.", "HSE06+SOC single point with band energies, 2 runs (4 atoms, 75 k-points, light settings): 56 s (bands at 28 k-points) and 63 s (bands at 20 k-points) on 16 vCPUs (Intel Xeon).", "BoltzTraP2, band interpolation and Boltzmann transport (4 atoms, 3 bands, 395 irreducible k-points): 16 s on 4 vCPUs (AMD EPYC).", "BoltzTraP2, band interpolation and search for valleys (4 atoms, 3 bands, 395 irreducible k-points): 16 s on 4 vCPUs (AMD EPYC).", "Together these used 50 vCPU-minutes."]}}